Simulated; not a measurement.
{"series": "Ni through monolayer 1H-WSe₂ with no defect, under biaxial tension", "what_changes": "the strain", "about": "These values are gathered from the members' own records, and the series may have further members that aren't given here. A pair of members is compared in the methods that have both. The methods disagree on it if two put it in opposite orders, each by more than any stated margin, and it's otherwise too close to tell if one is within that margin. Signs are counted likewise. A percentage is null where the mean size is within the margin. Agreement between methods doesn't show that they're right.", "quantities": [{"quantity": "the barrier for one neutral atom to pass through, from where it lands on the upper face (0 where it falls into the opening; a low one can hide a deep trap, as it leaves out the energy to get away), in eV", "methods_and_checks": ["Plane-wave PAW DFT in our DFT code, on a neutral, free-standing sheet. r²SCAN+rVV10 (in TaS₂ and NbS₂, rev-vdW-DF2) relaxed the minima and paths, which the learned potential PET-MAD-S 1.6 proposed, and the other functionals are single points at its structures. The barriers are unchecked, as we found no measured one for a metal's passage through a known opening. Against related measurements, mostly on supported sheets or bulk crystals, r²SCAN+rVV10 missed two of our marks. Taking a top under the free atom's energy plus 0.3 eV as passable, it gave 4 of 5 reported outcomes (3 of them inferred with DFT's help), but not the only one that was blocked, Au at bilayer silica. For K on graphene it gave a binding 46% (0.46 eV) stronger, and a height just over 7% lower, than those on graphite, against marks of 25% and 7%. It met our marks on 6 bond lengths in graphene's holes (1.2% off on average; 4 are EXAFS fits of N-doped carbon powders) and on adatoms' sites and magnetism (5 of 6 right, but not Co's site). The search can miss a lower path or minimum. A second one, with other random starts and twice the effort, moved 5 of 58 random cases' barriers by over 0.1 eV: one down by 0.4 eV (53%), and four up by 8 to 14%. Another learned potential led DFT to a barrier over 0.1 eV lower in 2 of 27 (by 4 to 5%), and to such a deeper minimum in 1 of 28 (by 7% of its binding). Cells about twice as large moved 10 barriers by 0.05 eV on average (1.5% of their mean, but 45% of the smallest), and their binding energies by up to 7%, though the cases that depend most on the k-mesh weren't among them. In 4 cases VASP, on the same structures, differed by up to 0.02 eV in the barrier (at most 8%) and up to 0.13 eV in the binding energy (29% of that one)."], "members": [{"member": "0%", "r²SCAN+rVV10": 1.43, "HSE06+rVV10": 1.49, "rev-vdW-DF2": 1.48, "RPBE": 1.76}, {"member": "2%", "r²SCAN+rVV10": 1.1, "HSE06+rVV10": 1.07, "rev-vdW-DF2": 1.04, "RPBE": 1.08}, {"member": "4%", "r²SCAN+rVV10": 0.95, "HSE06+rVV10": 0.91, "rev-vdW-DF2": 0.89, "RPBE": 0.91}, {"member": "6%", "r²SCAN+rVV10": 0.83, "HSE06+rVV10": 0.79, "rev-vdW-DF2": 0.77, "RPBE": 0.79}], "agreement": {"margin": 0.1, "all methods": {"on_each_member's_sign": {"agree": 4, "disagree": 0}, "on_each_pair's_order": {"agree": 6, "disagree": 0}}, "HSE06+rVV10 against r²SCAN+rVV10": {"on_each_member's_sign": {"agree": 4, "disagree": 0}, "on_each_pair's_order": {"agree": 6, "disagree": 0}, "mean_difference": -0.0125, "mean_absolute_difference_as_percent_of_the_mean_size": 3.9, "mean_absolute_difference_in_changes_between_members_as_percent_of_their_mean_size": 15.9}, "rev-vdW-DF2 against r²SCAN+rVV10": {"on_each_member's_sign": {"agree": 4, "disagree": 0}, "on_each_pair's_order": {"agree": 6, "disagree": 0}, "mean_difference": -0.0325, "mean_absolute_difference_as_percent_of_the_mean_size": 5.3, "mean_absolute_difference_in_changes_between_members_as_percent_of_their_mean_size": 16.9}, "RPBE against r²SCAN+rVV10": {"on_each_member's_sign": {"agree": 4, "disagree": 0}, "on_each_pair's_order": {"agree": 6, "disagree": 0}, "mean_difference": 0.0575, "mean_absolute_difference_as_percent_of_the_mean_size": 10.0, "mean_absolute_difference_in_changes_between_members_as_percent_of_their_mean_size": 57.9}}}, {"quantity": "the atom's binding energy in the deepest minimum that was found at the opening with the sheet's atoms in their places, from the free atom (positive where it binds), in eV", "methods_and_checks": ["Plane-wave PAW DFT in our DFT code, on a neutral, free-standing sheet. r²SCAN+rVV10 (in TaS₂ and NbS₂, rev-vdW-DF2) relaxed the minima and paths, which the learned potential PET-MAD-S 1.6 proposed, and the other functionals are single points at its structures. The barriers are unchecked, as we found no measured one for a metal's passage through a known opening. Against related measurements, mostly on supported sheets or bulk crystals, r²SCAN+rVV10 missed two of our marks. Taking a top under the free atom's energy plus 0.3 eV as passable, it gave 4 of 5 reported outcomes (3 of them inferred with DFT's help), but not the only one that was blocked, Au at bilayer silica. For K on graphene it gave a binding 46% (0.46 eV) stronger, and a height just over 7% lower, than those on graphite, against marks of 25% and 7%. It met our marks on 6 bond lengths in graphene's holes (1.2% off on average; 4 are EXAFS fits of N-doped carbon powders) and on adatoms' sites and magnetism (5 of 6 right, but not Co's site). The search can miss a lower path or minimum. A second one, with other random starts and twice the effort, moved 5 of 58 random cases' barriers by over 0.1 eV: one down by 0.4 eV (53%), and four up by 8 to 14%. Another learned potential led DFT to a barrier over 0.1 eV lower in 2 of 27 (by 4 to 5%), and to such a deeper minimum in 1 of 28 (by 7% of its binding). Cells about twice as large moved 10 barriers by 0.05 eV on average (1.5% of their mean, but 45% of the smallest), and their binding energies by up to 7%, though the cases that depend most on the k-mesh weren't among them. In 4 cases VASP, on the same structures, differed by up to 0.02 eV in the barrier (at most 8%) and up to 0.13 eV in the binding energy (29% of that one)."], "members": [{"member": "0%", "r²SCAN+rVV10": 2.6, "HSE06+rVV10": 1.78, "rev-vdW-DF2": 2.78, "RPBE": 2.01}, {"member": "2%", "r²SCAN+rVV10": 2.97, "HSE06+rVV10": 2.09, "rev-vdW-DF2": 3.02, "RPBE": 2.04}, {"member": "4%", "r²SCAN+rVV10": 3.42, "HSE06+rVV10": 2.57, "rev-vdW-DF2": 3.46, "RPBE": 2.49}, {"member": "6%", "r²SCAN+rVV10": 3.83, "HSE06+rVV10": 2.99, "rev-vdW-DF2": 3.85, "RPBE": 2.9}], "agreement": {"margin": 0.1, "all methods": {"on_each_member's_sign": {"agree": 4, "disagree": 0}, "on_each_pair's_order": {"agree": 5, "disagree": 0, "too_close_to_tell": 1}}, "HSE06+rVV10 against r²SCAN+rVV10": {"on_each_member's_sign": {"agree": 4, "disagree": 0}, "on_each_pair's_order": {"agree": 6, "disagree": 0}, "mean_difference": -0.848, "mean_absolute_difference_as_percent_of_the_mean_size": 26.4, "mean_absolute_difference_in_changes_between_members_as_percent_of_their_mean_size": 4.6}, "rev-vdW-DF2 against r²SCAN+rVV10": {"on_each_member's_sign": {"agree": 4, "disagree": 0}, "on_each_pair's_order": {"agree": 6, "disagree": 0}, "mean_difference": 0.0725, "mean_absolute_difference_as_percent_of_the_mean_size": 2.3, "mean_absolute_difference_in_changes_between_members_as_percent_of_their_mean_size": 11.8}, "RPBE against r²SCAN+rVV10": {"on_each_member's_sign": {"agree": 4, "disagree": 0}, "on_each_pair's_order": {"agree": 5, "disagree": 0, "too_close_to_tell": 1}, "mean_difference": -0.845, "mean_absolute_difference_as_percent_of_the_mean_size": 26.4, "mean_absolute_difference_in_changes_between_members_as_percent_of_their_mean_size": 24.6}}}]}